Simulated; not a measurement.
{"formula": "Ga2SbP", "space_group": "I-42d", "property": "Seebeck coefficient against doping and temperature", "of": {"carriers": "holes"}, "method": {"name": "Boltzmann equation at a constant relaxation time, on r²SCAN's bands with spin–orbit coupling", "program": "The DFT code and BoltzTraP2 26.3.1"}, "notes": ["BoltzTraP2 interpolated the bands from 457 k-points that symmetry leaves distinct, and misses further points near the edges by about 2 meV.", "Each mass is that of one parabolic band with as many holes and the same conductivity or Seebeck coefficient.", "The values without an axis are for grains of all orientations side by side.", "While one sign of carrier conducts, the coefficient depends on how the relaxation time changes with energy, and not on its length. The second set of values has scattering in proportion to the density of states, which in doped crystals missed measurements by more, nearly always falling short, and sometimes had the wrong sign.", "Doping only moves the Fermi level in the static crystal's bands, which is crude at 10²¹ per cm³. Phonon drag and polarons are left out, and whether the crystal can be so doped or so heated isn't calculated.", "The remaining notes are on the crystal's structure and ground state.", "The gap in r²SCAN is typically 20 to 30% too narrow, by our tests.", "With spin–orbit coupling a gap in r²SCAN is usually too narrow, so it needn't be nearer the real one than the gap without."], "caution": "Some of these results are doubtful; see the notes after them.", "values": {"net_doping_per_cm3": [1e+18, 1e+19, 1e+20, 1e+21], "seebeck_coefficient_microvolt_per_K": {"300 K": [393, 220, 98, 38], "600 K": [536, 344, 177, 73], "900 K": [603, 420, 238, 105]}, "seebeck_coefficient_with_scattering_by_density_of_states_microvolt_per_K": {"300 K": [272, 113, 44, 15], "600 K": [414, 228, 92, 29], "900 K": [492, 305, 140, 45]}, "seebeck_coefficient_by_axis_microvolt_per_K": {"a": {"300 K": [411, 232, 97, 38], "600 K": [541, 347, 176, 74], "900 K": [603, 421, 238, 104]}, "c": {"300 K": [367, 201, 100, 37], "600 K": [528, 337, 178, 72], "900 K": [603, 418, 238, 105]}}, "conductivity_over_relaxation_time_1e18_per_ohm_m_s": {"300 K": [0.077, 0.71, 6.2, 51], "600 K": [0.064, 0.63, 5.9, 50], "900 K": [0.059, 0.58, 5.6, 49]}, "conductivity_over_relaxation_time_by_axis_1e18_per_ohm_m_s": {"a": {"300 K": [0.067, 0.65, 6.1, 49], "600 K": [0.061, 0.61, 5.8, 49], "900 K": [0.057, 0.56, 5.5, 48]}, "c": {"300 K": [0.096, 0.82, 6.4, 54], "600 K": [0.07, 0.68, 6.2, 53], "900 K": [0.063, 0.62, 6.0, 52]}}, "undoped_seebeck_coefficient_microvolt_per_K": {"600 K": -443, "900 K": -318}, "undoped_seebeck_coefficient_with_scattering_by_density_of_states_microvolt_per_K": {"600 K": -26, "900 K": -59}, "undoped_seebeck_coefficient_by_axis_microvolt_per_K": {"a": {"600 K": -492, "900 K": -354}, "c": {"600 K": -342, "900 K": -239}}, "undoped_conductivity_over_relaxation_time_1e18_per_ohm_m_s": {"600 K": 0.00013, "900 K": 0.011}, "undoped_conductivity_over_relaxation_time_by_axis_1e18_per_ohm_m_s": {"a": {"600 K": 0.00014, "900 K": 0.011}, "c": {"600 K": 0.00013, "900 K": 0.01}}, "undoped_carriers_of_each_sign_per_cm3": {"600 K": 670000000000000.0, "900 K": 6.1e+16}, "fermi_level_below_the_valence_band_top_eV": {"300 K": [-0.04, 0.03, 0.14, 0.4], "600 K": [-0.17, -0.04, 0.11, 0.39], "900 K": [-0.32, -0.14, 0.06, 0.37]}, "conductivity_mass_in_electron_masses": {"300 K": [0.37, 0.4, 0.45, 0.56], "600 K": [0.44, 0.45, 0.48, 0.56], "900 K": [0.48, 0.48, 0.5, 0.57]}, "seebeck_mass_in_electron_masses": {"300 K": [0.46, 0.53, 0.76, 1.3], "600 K": [0.7, 0.72, 0.84, 1.3], "900 K": [0.87, 0.88, 0.95, 1.3]}, "highest_power_factor_over_relaxation_time_1e10_W_per_m_K2_s": {"300 K": 7.1, "600 K": 27, "900 K": 54}, "doping_at_that_power_factor_per_cm3": {"300 K": 1e+21, "600 K": 1e+21, "900 K": 1e+21}, "seebeck_coefficient_at_that_power_factor_microvolt_per_K": {"300 K": 38, "600 K": 73, "900 K": 105}, "with_a_coefficient_of_at_least_100_microvolt_per_K": {"highest_power_factor_over_relaxation_time_1e10_W_per_m_K2_s": {"300 K": 6.0, "600 K": 25}, "doping_at_that_power_factor_per_cm3": {"300 K": 9e+19, "600 K": 4e+20}, "seebeck_coefficient_at_that_power_factor_microvolt_per_K": {"300 K": 102, "600 K": 101}}, "gap_of_these_bands_eV": 1.13}, "structure": {"cell": {"a": 5.795, "c": 11.494}, "sites": [["Ga", "8d", 0.2872, 0.25, 0.125], ["Sb", "4a", 0, 0, 0], ["P", "4b", 0, 0, 0.5]], "relaxed_in": "r²SCAN", "starting_structure": "a calculated one from the Alexandria database"}, "ground_state": {"method": "r²SCAN", "program": "dft", "energy_above_hull_meV_per_atom": 37, "magnetic_order": "none"}, "notes_on_the_results": {"notes": ["The undoped crystal's own electrons and holes change the coefficient by 10 μV/K or more up to 10¹⁸ per cm³ at 900 K, and the second set's often at heavier doping and lower temperature too. Those values hang on the gap, and on giving electrons and holes the same relaxation time. r²SCAN usually makes a gap too narrow. HSE06 gives these bands a gap of 1.53 eV.", "The bands have a gap of 1.13 eV, against a gap of 1.23 eV without spin–orbit coupling.", "Within 0.3 eV of their top, the valence bands have maxima at Γ (one valley) and at Γ (one valley, 0.08 eV lower).", "The undoped values hang on the gap, and the coefficient above all on the assumption that electrons and holes have the same relaxation time. At 600 and 900 K they hold only for a perfect crystal, since a real one's defects can outnumber so few carriers. At 600 K the coefficient can be tens of μV/K off, since the sums count no state over 18 kT from the Fermi level. At 300 K the gap is too wide for the sums to give them.", "The highest power factor is sought among the dopings of 10¹⁷ to 10²¹ per cm³ that give the coefficient the carriers' own sign, and leave the Fermi level within 0.5 eV of the gap. At 300, 600 and 900 K it is still rising at one of those limits. At 300 and 600 K its coefficient is under 100 μV/K in size, so the carriers' own conduction of heat would leave a poor thermoelectric."], "on_the_method": {"known_error": "In our only tests with gaps over 1 eV in r²SCAN, on three oxides and TiCoSb, whose gaps reach 2.2 eV, it fell short of all 14 measured coefficients, typically by a third."}}, "run_times": {"this_property": ["r²SCAN+SOC single point with band energies, 4 runs (8 atoms, 75 k-points): from 16 s (bands at 27 k-points) to 53 s (bands at 206 k-points) on 16 vCPUs (AMD EPYC), summing to 2.4 min.", "BoltzTraP2, band interpolation and Boltzmann transport (8 atoms, 18 bands, 457 irreducible k-points): 18 s on 4 vCPUs (AMD EPYC).", "BoltzTraP2, band interpolation and search for valleys (8 atoms, 18 bands, 457 irreducible k-points): 18 s on 4 vCPUs (AMD EPYC).", "Together these used 40 vCPU-minutes."]}}